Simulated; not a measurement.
{"title": "Diffusion of Cd through hexagonal NbN, by N vacancies", "series": ["Cd in conducting nitrides, on a non-metal's site", "Guests in hexagonal NbN, on the N site"], "method": "Plane-wave PAW DFT in our DFT code, in a neutral periodic cell of the ideal crystal, of fixed size, at 0 K, with no zero-point energy or spin–orbit coupling. The learned potential PET-OMat-S 1.0 proposed starting structures, and gives none of the values. r²SCAN relaxed them with quicker settings: a 2×2×2 k-mesh, a smearing of 0.2 eV, coarser grids, larger cores for a host's late metals, and plane waves that fade out around 390 eV. r²SCAN's energies are single points at those structures, on a 6×6×6 mesh (interpolated from a coarser one) with that cutoff at 510 eV and a search for lower electronic and magnetic states, and are extrapolated from a smearing of 0.1 eV to none. PBEsol, RPBE and optB86b-vdW gave single points on the coarse mesh, with spin only where r²SCAN has moments and with those structures stretched to each one's own lattice, and take r²SCAN's correction for the mesh.", "search": "The potential found 8 forms and tried 49 paths between them. r²SCAN then made 7 relaxations, screened the saddles that could matter by single points, and made 5 climbing-image elastic bands, from bent starts. No saddle's vibrations were calculated. The search allows one vacancy, within 5.2 Å of the guest, and at most one host atom on a wrong site, so it leaves out clusters of vacancies. This is diffusion through the perfect lattice, while in a real film grain boundaries are often much faster.", "definitions": "The migration barrier is the highest saddle of the lowest path found on which the guest can travel without end, over the defect's lowest form. The pair has to travel as a whole, so the vacancy must also get round the guest, or leave it and come back. A binding energy is positive where the two attract. The activation energies are the highest saddle over the lone guest on its site, with and without the cost of making the vacancy, and hold at low temperature while few guests are paired. But where a vacancy costs less than the binding energy, most guests on these sites are paired in equilibrium, so the one with equilibrium vacancies counts from the pair, and equals the migration barrier. Clusters aren't allowed for. A guest that prefers another sort of site has to pay that difference too. A removed host atom goes to a reservoir at either of two limits. Each is where the host meets that pure element (body-centred cubic Nb; N₂ gas) or, if that comes first, where the other element's vacancies cost nothing. Each method has its own limits, which are named as in r²SCAN. These are outer bounds, which ignore antisites, the host's other compounds and any that the guest would form. A relaxation volume is by how much the defect would swell the crystal at a fixed shape (which the bulk modulus also assumes), and directions are on the conventional cell's three axes.", "known_errors": "Against measurements, the main method's activation energies with equilibrium vacancies, taken at a pure element's chemical potential or midway between the two and not at these records' narrower limits, were 51% off on average (2.25 eV, and at worst 101% too high, for Mo in MoSi₂) for 10 cases in TiC, ZrC, NbC, NiAl, MoSi₂, TiSi₂, CoSi₂ and TiN, and 9 were too high. That misses our mark for the values. The other functionals erred alike. The cell's size and the search's limits explain a part. The rest, which wasn't tested, is probably that real samples are off stoichiometry, and diffuse by clusters of defects or along boundaries. So diffusion in a real film may be many decades faster. The barrier wasn't checked apart from the other terms. In tests, a final mesh 1.6 times as dense moved 9 barriers by 0.01 eV on average (0.4% of their size, and 0.03 eV at most), and 21 vacancies' formation energies by 0.03 eV on average (1.4% of their size, and 0.13 eV at most). Cells of twice the size moved 14 barriers by 0.09 eV on average (3.0% of their size, and 0.39 eV at most), and 12 vacancies' formation energies by 0.07 eV on average (2.3% of their size, and 0.29 eV at most). VASP in our DFT code's place moved 7 barriers by 0.01 eV on average (0.3% of their size, and 0.02 eV at most), and 4 vacancies' formation energies by 0.01 eV on average (0.3% of their size, and 0.02 eV at most). The search can miss a lower path or form. Of 53 routes that a test searched again, twice as hard and with other potentials, 4 ended with a saddle or a resting form over 0.1 eV lower, and 2 with one that much higher, by up to 23% of the barrier. Binding energies are less sure in proportion. The denser mesh moved 7 of them by 0.03 eV on average (9% of their size, and 0.06 eV at most), and the larger cells moved 10 by 0.04 eV (10%, and 0.14 eV at most).", "doubts": ["Some of these results are doubtful; see the notes after them."], "host": {"name": "hexagonal NbN", "structure": "WC type", "space_group": "P-6m2 (187)", "r²SCAN lattice constants, Å": [2.953, 2.953, 2.876], "r²SCAN bulk modulus, GPa": 332, "supercell": "128 sites, at least 11.5 Å from their images", "formation energy, eV per atom": {"r²SCAN": -1.33, "PBEsol": -1.33, "RPBE": -0.95, "optB86b-vdW": -1.34}, "r²SCAN mean Bader charges, e": {"Nb": 1.59, "N": -1.59}, "r²SCAN chemical potentials, in eV from the pure elements'": {"Nb-rich": {"Nb": 0.0, "N": -2.66}, "N-rich": {"Nb": -2.66, "N": 0.0}}}, "values": {"migration barrier, eV": {"r²SCAN": 3.06, "PBEsol": 2.77, "RPBE": 2.69, "optB86b-vdW": 2.79}, "vacancy's formation energy, eV": {"against pure N": {"r²SCAN": 4.62, "PBEsol": 4.64, "RPBE": 3.73, "optB86b-vdW": 4.63}, "Nb-rich": {"r²SCAN": 1.96, "PBEsol": 1.97, "RPBE": 1.82, "optB86b-vdW": 1.96}, "N-rich": {"r²SCAN": 4.62, "PBEsol": 4.64, "RPBE": 3.73, "optB86b-vdW": 4.63}}, "activation energy with equilibrium vacancies, eV": {"Nb-rich": {"r²SCAN": 4.29, "PBEsol": 3.99, "RPBE": 3.8, "optB86b-vdW": 4.03}, "N-rich": {"r²SCAN": 6.94, "PBEsol": 6.65, "RPBE": 5.71, "optB86b-vdW": 6.7}}, "binding energy of the lowest pair, eV": {"r²SCAN": 0.74, "PBEsol": 0.75, "RPBE": 0.71, "optB86b-vdW": 0.73}, "activation energy at a fixed concentration of vacancies, eV": {"r²SCAN": 2.33, "PBEsol": 2.01, "RPBE": 1.98, "optB86b-vdW": 2.06}, "r²SCAN binding energy of a pair 5.11 Å apart, partly with the quicker settings, eV": 0.14, "the path's highest hop that moves the guest": {"in which": "the guest moves 2.59 Å", "its top over the lowest pair, eV": {"r²SCAN": 1.19, "PBEsol": 1.35, "RPBE": 1.17, "optB86b-vdW": 1.3}}, "directions": "That barrier is for travel within the (0 0 1) plane or any equivalent. A vacancy that goes further than 5.2 Å from the guest wasn't tried, and might open more directions at that barrier.", "migration barrier in all three dimensions (an upper bound), eV": {"r²SCAN": 4.28, "PBEsol": 4.28, "RPBE": 3.78, "optB86b-vdW": 4.19}, "agreement": "r²SCAN, PBEsol, RPBE and optB86b-vdW put the migration barrier from 2.69 to 3.06 eV, a spread of 12% of r²SCAN's value."}, "rates": {"about": "Each is log₁₀ of a rate in s⁻¹, as ν exp(−E/kT) with that functional's energy. ν is 10 THz, the frequency in a sine-shaped well of the limiting hop's r²SCAN height, length and mass. That leaves out the entropy and the number of equivalent hops, which can add two or more decades, and an error of 0.1 eV is 0.75 decades at 400 °C.", "one pair's passages over the highest saddle": {"100 °C": {"r²SCAN": -28.3, "PBEsol": -24.3, "RPBE": -23.3, "optB86b-vdW": -24.7}, "400 °C": {"r²SCAN": -9.9, "PBEsol": -7.7, "RPBE": -7.1, "optB86b-vdW": -7.9}, "800 °C": {"r²SCAN": -1.4, "PBEsol": 0.0, "RPBE": 0.4, "optB86b-vdW": -0.1}}}, "the lowest form, in r²SCAN": {"form": "The guest is on a site of N, 0.18 Å from its centre. Empty site: N (2.8 Å from the guest).", "guest's nearest atoms' distances, Å": {"Nb": [2.4, 2.4, 2.44, 2.44, 2.49, 2.49], "N": [2.92, 2.94, 2.94, 2.95, 3.07, 3.09]}, "guest's Bader charge, e": -0.7, "guest's Bader volume, Å³": 15.9, "guest's moment, μB": 0.0, "relaxation volume, Å³": 18.0, "atoms around the guest (x y z from it, Å)": "Nb 1.50 1.01 -1.58; Nb 1.50 1.01 1.58; Nb -0.20 -1.88 1.54; Nb -0.20 -1.88 -1.54; Nb -1.76 0.91 1.51; Nb -1.76 0.91 -1.52; N 1.28 -2.62 0.00; N -0.18 0.01 2.93; N -0.18 0.01 -2.93; N 1.37 2.61 0.00; N -1.68 2.57 0.00; N -1.67 -2.61 0.00; N -3.17 0.03 0.00"}, "the highest saddle, in r²SCAN": {"on a hop in which": "an atom of N moves 3.1 Å", "that atom's nearest atoms' distances, Å": {"Nb": [2.09, 2.1, 2.2, 2.21], "Cd": [2.15]}, "guest's nearest atoms' distances, Å": {"N": [2.15], "Nb": [2.39, 2.39, 2.45, 2.45, 2.51, 2.51]}, "guest's Bader charge, e": -0.39, "guest's Bader volume, Å³": 14.2, "guest's moment, μB": 0.0, "relaxation volume, Å³": 19.9, "atoms around the guest (x y z from it, Å)": "N 1.56 -1.48 0.01; Nb -1.63 0.78 1.56; Nb -1.63 0.78 -1.57; Nb 1.72 0.78 -1.57; Nb 1.73 0.78 1.56; Nb 0.07 -1.99 -1.54; Nb 0.06 -1.99 1.54; N -1.51 2.44 0.00; N 1.57 2.42 0.00; N 0.04 -0.17 2.95; N 0.04 -0.16 -2.95; N -2.99 -0.12 0.00; N -1.43 -2.73 0.00"}, "path": {"about": "Energies here are r²SCAN's with the quicker settings, over form A, which is the lowest with the final ones. These hops can be repeated without end, and each round advances the guest by 2.56 Å along [1 -1 0] on average.", "forms": {"A": {"energy, eV": 0.0, "form": "The guest is on a site of N, 0.18 Å from its centre. Empty site: N (2.8 Å from the guest)."}}, "hops": [{"from": "A", "to": "A", "in which": "an atom of N moves 2.95 Å", "top, eV": 2.88}, {"from": "A", "to": "A", "in which": "an atom of N moves 3.1 Å", "top, eV": 3.08}, {"from": "A", "to": "A", "in which": "the guest moves 2.59 Å", "top, eV": 1.23}]}, "notes_on_the_results": {"doubts": ["A host atom's hop limits the path, and atoms can take wrong sites well under its top. Cycles with two host atoms on wrong sites weren't tried, so the barrier is an upper bound.", "The final run for the lone guest fell 0.03 eV into another electronic or magnetic state, and the atoms weren't relaxed again."]}, "run_times": ["r²SCAN relaxation of the perfect supercell, in our DFT code (128 atoms): 78 s on 16 vCPUs (AMD EPYC).", "r²SCAN single points at the full cutoff, on the fine mesh with a search for lower electronic states, and on the coarse mesh, in our DFT code, 2 runs (127 to 128 atoms): 504 to 542 s each on 16 vCPUs (AMD EPYC).", "single points in PBEsol, RPBE, optB86b-vdW, in our DFT code, 2 runs (127 to 128 atoms): 111 to 119 s each on 8 vCPUs (AMD EPYC).", "relaxations of a reference crystal or molecule in each functional, in our DFT code, 8 runs (1 to 2 atoms): 7 to 19 s each on 8 vCPUs (AMD EPYC).", "a search for forms and paths with the learned potential PET-OMat-S 1.0, which only proposes structures (127 atoms): 481 s on 8 vCPUs (AMD EPYC).", "a stretch of the search for the lowest path, which is many r²SCAN relaxations and elastic bands, in our DFT code (127 atoms): 131 s on one H100.", "r²SCAN single points at the full cutoff, on the fine mesh with a search for lower electronic states, and on the coarse mesh, in our DFT code, 7 runs (127 to 128 atoms): 37 to 69 s each on one H100.", "single points in PBEsol, RPBE, optB86b-vdW, in our DFT code, 2 runs (127 to 128 atoms): 26 to 123 s each on one H100.", "a search for single sites' forms with the learned potential PET-OMat-S 1.0, which only proposes structures, 2 runs (127 to 128 atoms): 73 to 200 s each on 4 vCPUs (Intel Xeon).", "r²SCAN relaxations of one site, in our DFT code, 2 runs (127 to 128 atoms): 66 to 142 s each on 8 vCPUs (AMD EPYC, AMD EPYC 9755)."]}